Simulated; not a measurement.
{"formula": "GdLuHg2", "space_group": "P4/mmm", "property": "relaxed structure and formation energy", "method": {"name": "r²SCAN", "program": "our DFT code", "known_error": "On alloys and other crystals with few anions or none in our tests, it missed measured formation enthalpies by 0.05 eV per atom and volumes by 1.5% on average. Its competing phases and elements may have used any of our builds. Put on one zero, their energies agreed within 0.13 meV per atom in nine of ten, but about one magnetic run in fifty ended in another state."}, "notes": ["A learned potential took the relaxation's first steps, and DFT finished it. No distortion of lower symmetry was looked for, except any that an order of spins or orbitals brings, so the crystal may be unstable against one.", "The values with spin–orbit coupling rest on a further run, with no atom moved and the spins started along c. All the others leave it out. In our tests on six compounds, our DFT code and VASP differed by 0.01 eV per atom on average in the coupling's effect on the formation energy.", "The hull is built from a list of measured and predicted phases of these elements, in the same method. Most of those were relaxed by a learned potential and then loosely by DFT, which in a few left the potential's cell as it was.", "The states at the Fermi level are averaged over about 0.1 eV.", "r²SCAN can choose the wrong magnetic order in a metal."], "caution": "Some of these results are doubtful; see the notes after them.", "structure": {"cell": {"a": 3.63, "c": 7.531}, "sites": [["Gd", "1a", 0, 0, 0], ["Lu", "1b", 0, 0, 0.5], ["Hg", "2h", 0.5, 0.5, 0.2698]], "relaxed_in": "r²SCAN", "before_relaxation": {"source": "a calculated one from the Alexandria database", "space_group": "P4/mmm", "cell": {"a": 3.659, "c": 7.56}, "sites": [["Gd", "1a", 0, 0, 0], ["Lu", "1b", 0, 0, 0.5], ["Hg", "2h", 0.5, 0.5, 0.2658]]}}, "values": {"formation_energy_eV_per_atom": -0.536, "energy_above_hull_meV_per_atom": 0, "cohesive_energy_eV_per_atom": 2.86, "band_gap_eV": 0.0, "states_at_fermi_level_per_eV_per_atom": 0.75, "unenhanced_sommerfeld_coefficient_mJ_per_K2_per_mol_of_atoms": 1.76, "density_g_per_cm3": 12.27, "volume_Å3_per_atom": 24.81, "magnetic_order": "antiferromagnetic", "kind_of_order_is_decided_in_this_method": true, "net_moment_μB_per_formula_unit": 0.0, "formation_energy_with_spin_orbit_eV_per_atom": -0.604, "band_gap_with_spin_orbit_eV": 0.0, "states_at_fermi_level_with_spin_orbit_per_eV_per_atom": 0.74, "dimensions_of_bonding": 3, "is_polar": false, "nearest_neighbours_Å": {"Lu–Hg": 3.1, "Gd–Hg": 3.27}, "neighbours": {"Gd": "8 Hg at 3.27 Å, 4 Gd at 3.63 Å and 2 Lu at 3.77 Å", "Lu": "8 Hg at 3.10 Å, 4 Lu at 3.63 Å and 2 Gd at 3.77 Å", "Hg": "4 Lu at 3.10 Å, 4 Gd at 3.27 Å and 1 Hg at 3.47 Å"}, "lowest_mixture_of_other_formulas": [{"formula": "GdHg", "space_group": "Pm-3m", "share_of_atoms": 0.5, "formation_energy_eV_per_atom": -0.548, "structure_is_from": "the Materials Project"}, {"formula": "LuHg", "space_group": "Pm-3m", "share_of_atoms": 0.5, "formation_energy_eV_per_atom": -0.515, "structure_is_from": "the Materials Project"}], "energy_above_that_mixture_meV_per_atom": -4}, "notes_on_the_results": {"notes": ["The formation energy is relative to ferromagnetic hcp Gd, hcp Lu (ferromagnetic in r²SCAN, unlike the real metal; the moments lower that metal by about 25 meV per Lu atom) and solid Hg.", "Learned potentials relaxed some other structures of this formula and put them higher, and DFT didn't calculate them, so one may still be lower. The nearest is in space group Fm-3m, and is estimated to lie about 30 meV per atom higher.", "The relaxed crystal is itself among the listed phases, one from Alexandria."]}, "run_times": {"relaxation_and_ground_state": ["The learned potential PET-OMat, first guess at the structure, which DFT may not use (4 atoms): 12 s on 4 vCPUs (AMD EPYC).", "Our DFT code, r²SCAN single point, 11 runs (spin-polarised): from 5 s (4 atoms, 100 k-points) to 18 s (16 atoms, 98 k-points, light settings) on 4 vCPUs (AMD EPYC), summing to 82 s.", "Our DFT code, r²SCAN single point (8 atoms, 1,014 k-points, spin-polarised): 12 s on 16 vCPUs (AMD EPYC).", "Our DFT code, r²SCAN relaxation (4 atoms, 384 k-points, spin-polarised, 4 steps): 11 s on 4 vCPUs (AMD EPYC).", "Our DFT code, r²SCAN relaxation, 2 runs (spin-polarised): 34 s (4 atoms, 2,028 k-points, 5 steps) and 34 s (8 atoms, 1,014 k-points, 4 steps) on 16 vCPUs (Intel Xeon).", "Our DFT code, r²SCAN single point with band energies (8 atoms, 1,014 k-points, bands at 123 k-points, spin-polarised): 38 s on 16 vCPUs (Intel Xeon).", "Our DFT code, r²SCAN single point with density of states (8 atoms, 98 k-points, 784-point k-mesh for the density of states, spin-polarised): 13 s on 16 vCPUs (Intel Xeon).", "Our DFT code, r²SCAN+SOC single point with density of states (8 atoms, 98 k-points, 784-point k-mesh for the density of states): 46 s on 16 vCPUs (Intel Xeon).", "Together these used 54 vCPU-minutes."]}}